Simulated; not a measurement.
{"formula": "Hf2AgIn3", "space_group": "P4/mmm", "property": "relaxed structure and formation energy", "method": {"name": "r²SCAN", "program": "dft", "known_error": "On alloys and other crystals with few anions or none in our tests, it missed measured formation enthalpies by 0.05 eV per atom and volumes by 1.5% on average. Its competing phases and elements may have used any of our builds. Put on one zero, their energies agreed within 0.13 meV per atom in nine of ten, but about one magnetic run in fifty ended in another state."}, "notes": ["A learned potential took the relaxation's first steps, and DFT finished it. No distortion of lower symmetry was looked for, except any that an order of spins or orbitals brings, so the crystal may be unstable against one.", "The values with spin–orbit coupling rest on a further run, with no atom moved. All the others leave it out.", "The hull is built from a list of measured and predicted phases of these elements, in the same method. Most of those were relaxed by a learned potential and then loosely by DFT, which in a few left the potential's cell as it was.", "In our tests the cohesive energies of 22 transition metals missed by 0.4 eV per atom on average, and a compound carries its elements' errors in proportion.", "The states at the Fermi level are averaged over about 0.1 eV.", "A label such as In1 counts that element's sites, in the structure's order.", "The formation energy is relative to hcp Hf, fcc Ag and tetragonal In.", "Our list of phases has no other structure of this formula, so none was compared."], "values": {"formation_energy_eV_per_atom": -0.174, "energy_above_hull_meV_per_atom": 38, "cohesive_energy_eV_per_atom": 3.97, "band_gap_eV": 0.0, "states_at_fermi_level_per_eV_per_atom": 0.47, "unenhanced_sommerfeld_coefficient_mJ_per_K2_per_mol_of_atoms": 1.12, "density_g_per_cm3": 10.75, "volume_Å3_per_atom": 20.83, "magnetic_order": "none", "formation_energy_with_spin_orbit_eV_per_atom": -0.176, "band_gap_with_spin_orbit_eV": 0.0, "states_at_fermi_level_with_spin_orbit_per_eV_per_atom": 0.48, "dimensions_of_bonding": 3, "is_polar": false, "nearest_neighbours_Å": {"Ag–In": 3.0, "Hf–In": 3.1}, "neighbours": {"Hf": "8 In (4 at 3.10 and 4 at 3.12 Å) and 4 Hf at 3.12 Å [cuboctahedron]", "Ag": "8 In at 3.00 Å and 4 Ag at 3.12 Å [cuboctahedron]", "In1": "8 Hf at 3.12 Å and 4 In at 3.12 Å [cuboctahedron]", "In2": "4 Ag at 3.00 Å, 4 Hf at 3.10 Å and 4 In at 3.12 Å [cuboctahedron]"}, "lowest_mixture_of_other_formulas": [{"formula": "HfIn", "space_group": "P4/mmm", "share_of_atoms": 0.476, "formation_energy_eV_per_atom": -0.257, "structure_is_by_analogy": true}, {"formula": "Hf2In5", "space_group": "P4/mbm", "share_of_atoms": 0.333, "formation_energy_eV_per_atom": -0.251, "structure_is_from": "the Materials Project"}, {"formula": "Ag7In", "space_group": "Fm-3m", "share_of_atoms": 0.191, "formation_energy_eV_per_atom": -0.032, "structure_is_from": "Alexandria"}], "energy_above_that_mixture_meV_per_atom": 38}, "structure": {"cell": {"a": 3.123, "c": 12.814}, "sites": [["Hf", "2g", 0, 0, 0.3283], ["Ag", "1a", 0, 0, 0], ["In", "1d", 0.5, 0.5, 0.5], ["In", "2h", 0.5, 0.5, 0.1587]], "relaxed_in": "r²SCAN", "before_relaxation": {"source": "a calculated one from the Alexandria database", "space_group": "P4/mmm", "cell": {"a": 3.156, "c": 12.808}, "sites": [["Hf", "2g", 0, 0, 0.329], ["Ag", "1a", 0, 0, 0], ["In", "1d", 0.5, 0.5, 0.5], ["In", "2h", 0.5, 0.5, 0.1598]]}}, "notes_on_the_results": {"notes": ["No lower state came from starting with parallel or opposed spins."]}, "run_times": {"relaxation_and_ground_state": ["The learned potential PET-MAD, first guess at the structure, which DFT may not use (6 atoms): 12 s on 4 vCPUs (AMD EPYC).", "r²SCAN single point, 11 runs: from 8 s (6 atoms, 256 k-points, light settings) to 29 s (12 atoms, 128 k-points, spin-polarised, light settings) on 4 vCPUs, summing to 3.2 min.", "r²SCAN relaxation (6 atoms, 288 k-points, 5 steps): 13 s on 4 vCPUs (AMD EPYC).", "r²SCAN single point with band energies (6 atoms, 324 k-points, bands at 198 k-points): 30 s on 4 vCPUs (Intel Xeon).", "r²SCAN single point with density of states (6 atoms, 243 k-points, 1,944-point k-mesh for the density of states): 28 s on 4 vCPUs (Intel Xeon).", "r²SCAN+SOC single point with density of states (6 atoms, 243 k-points, 1,944-point k-mesh for the density of states): 19 s on 16 vCPUs (AMD EPYC).", "Together these used 23 vCPU-minutes."]}}